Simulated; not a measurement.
{"subject": "CdTe with Al on 3.12% of the Cd sites (4.5×10²⁰ cm⁻³)", "series": ["Dopants on 3.12% of the Cd sites of CdTe (4.5×10²⁰ cm⁻³)", "Al on Cd in CdTe"], "host": {"name": "CdTe", "space_group": "F-43m", "conventional_vectors_ang": {"a": [6.517, 0.0, 0.0], "b": [0.0, 6.517, 0.0], "c": [0.0, 0.0, 6.517]}, "about": "Its lattice was relaxed beforehand in our DFT code, with r²SCAN+rVV10.", "conduction_edge_at": "Γ", "valence_edge_at": "Γ"}, "cell": {"about": "One neutral dopant in a periodic cell with the undoped lattice, so the dopants form an ordered array, all of them substitutional, with no pairs, clusters or compensating defects. It doesn't show whether so much can be dissolved, or how much of it would be active in a real sample. In particular, one neutral dopant can't form a negative DX centre by taking another's electron.", "formula": "Cd31Te32Al", "nearest_dopants_apart_ang": 13.0, "vectors_ang": [[13.034, 0.0, 0.0], [0.0, 13.034, 0.0], [0.0, 0.0, 13.034]]}, "structure": {"method": "r²SCAN in VASP 6.6.1 (our patched build), on a k-mesh of 3×3×3, through Γ, with our own optimiser. PBEsol first relaxed 6 starts with no symmetry in a cell of 64 atoms: the dopant on its site, with its neighbours moved out or in, with a bond broken in either of two ways, and shaken. r²SCAN then relaxed the lowest few there, each with the symmetry that it nearly had, and the best once more with no symmetry and a bond stretched. A form with less symmetry is taken only if it's lower by about 0.03 eV. In r²SCAN, a dopant whose valence differs from the replaced atom's began with a moment, and unless one is given lost it, or was lower without it. A hybrid's own relaxation, which wasn't run, might trap a carrier that this leaves free.", "site": "Cd site, beside 4 Te", "point_group": "-43m", "keeps_the_site's_symmetry": true, "dopant's_move_ang": 0.0, "bonds_ang": ["Te 2.663", "Te 2.663", "Te 2.663", "Te 2.663"], "the_replaced_atom's_bonds_ang": ["Te 2.822", "Te 2.822", "Te 2.822", "Te 2.822"], "atoms_near_the_dopant_ang": ["Al 0.000 0.000 0.000", "Te 1.538 1.538 1.538", "Te 1.538 -1.538 -1.538", "Te -1.538 1.538 -1.538", "Te -1.538 -1.538 1.538"]}, "lattice_strain": {"method": "r²SCAN in VASP 6.6.1 (our patched build): the doped cell's stress, less the undoped cell's and corrected for the plane waves' cutoff and the forces left on its atoms, over the host's stiffness. This is the strain that would free the cell, to first order, averaged over the dopant's orientations. It includes the free carriers' own effect. The bands below are at the undoped lattice, and the gap's further change is the undoped host's under this strain, in r²SCAN.", "known_error": "Against measured lattices, for 17 dopants in Si, Ge, diamond, GaAs, GaSb and two oxides, the median error in the strain over the dopants' density was 0.25 Å³, or 9%, with every sign right, which passed our check. In those oxides, Nb's in SrTiO₃ was 1% too large, and Sn's in In₂O₃ 37% too small. It has no layered host. ", "mean_linear_strain_percent": 0.052, "linear_strain_over_the_dopants'_density_ang3": 1.15, "gap's_further_change_eV": -0.005}, "bands": {"method": "Each method is a self-consistent run in VASP 6.6.1 (our patched build) on the structure above, with a Gaussian smearing of 0.08 eV and no spin–orbit coupling. Our own script unfolds its orbitals by projecting them on the host's Bloch states. A doped cell's band edge is where most of the weight of the host's edge state has gone, so the dopant's own states may lie in the gap beyond it. Where the dopant splits degenerate states, an edge or valley is the mean of those that fold onto one k-point of the cell. Changes are from the same cell with no dopant, and an edge's own shift is against the mean potential at the cores of the host's atoms beyond the dopant's neighbours. A share on an atom is that of the weight within all the atoms' spheres. Carriers count as free where over half of their orbital (or 35%, if that gives a whole number of them) lies on the host's few states nearest the edge, or nearly all on its nearest dozen, and the edge itself holds some. Two filled orbitals that share one such state evenly count as one. The plane waves reach 330 eV, with the PAW files Al_GW, Cd_GW and Te_GW. The undoped host's Fermi surface for that many carriers comes from fine k-meshes of its primitive cell, in the same method, at 0 K, and gives the rigid bands' values. The unfolded band's shift and slope at 4 pairs of k-points then give the values with the dopant, and those with the same carriers in a uniform background in its place. Those points lie away from the array's Bragg planes, on HSE06's surface for the nearest of 0.5, 1, 2 or 3 carriers in the cell. An ordered array also slows an orbital just by mixing in the host's states that it folds nearby, as a random alloy wouldn't. So the slope is divided by that which the same mixture of up to 14 of the nearest would have in the rigid bands. The Fermi level and the edges keep the array's repulsion between those states, except among nearly level ones, whose mean is taken. The optical mass is ne²/ε₀ωp², with ωp unscreened, so a measured plasma edge lies lower by about √ε∞. It has no enhancement by phonons. None of these functionals has the carriers' dynamical screening, which narrows a real doped crystal's gap, and only the hybrid has part of their exchange. The absorption edge is the lowest vertical transition that the carriers don't block, whether or not it's allowed, with no excitons or band tails. The band that holds no carriers is taken to shift as its edge does. The array folds host states near the conduction edge onto each other, and the dopant's self-consistent potential mixes them. The scattering potential is the root-mean-square matrix element between those that first become nearly level, about 1.21 eV from the edge and 0.48 Å⁻¹ apart, times the cell's volume. Where a second band is nearly level at the same wavevector, the mean includes the element with it too, which may be zero by symmetry. In the Born approximation the rate of scattering between them goes as its square. It isn't a mobility, and says nothing of scattering between other states. It's left out where the dopant mixes them strongly with further levels.", "known_error": "The masses missed our check against measured plasma energies: for 10 pairs of host and dopant, HSE06's median error was 32%, and the meta-GGAs' 19 to 34%. In HSE06, Mo in In₂O₃ got no mass, and counts as a miss. P in Ge was within 1%, Sn in In₂O₃ about 10% too light, C in GaAs 45% too heavy, and Nb in SrTiO₃ 65% too light. Two labs' masses for Al in ZnO themselves differ by a factor of 1.8. The rise of the absorption edge, or of the Fermi level over the valence edge, missed our check: for 10 donors in oxides and GaN, HSE06's was always above the measured one, by a median of 0.24 eV, or 82%, and the meta-GGAs' by 0.23 to 0.29 eV. It had the right order in 39 of the 41 pairs of one lab's samples that differ by over 0.05 eV. The gap's narrowing by carriers missed our check: for Si in β-Ga₂O₃ and Zn in GaAs, HSE06 gave only about 12% of that inferred from measurements, and the meta-GGAs about 5%. In our tests on F in ZnO and Al in Si, a cutoff of 620 eV with finer grids moved the meta-GGAs' change of gap, Fermi level and mass by at most 1%. For Al in 54 atoms of Si, a finer k-mesh moved HSE06's by 3%, 1% and under 1%. The array's shape matters. For 147 dopants in two shapes of cell, scaled to one concentration, r²SCAN's change of gap differed by a median of 0.012 eV (28% of it), and for one in ten by over 0.04 eV, or more than its own size. Between two shapes of cell, for 120 donors and acceptors in r²SCAN, the dopant's effect on the Fermi level differed by a median of 0.006 eV (2% of its depth), and for one in ten by over 0.04 eV (9%). Its effect on the mass differed by under 4% of the mass for nine in ten. ", "HSE06, a screened hybrid": {"k_mesh": "2×2×2, shifted off Γ", "spin": "It was run without spin.", "outcome": "Each dopant gives 1 free electron to the host's conduction band, or 4.5×10²⁰ cm⁻³.", "undoped_gap_eV": 1.543, "gap_change_eV": -0.061, "conduction_edge": {"shift_eV": -0.123, "weight_kept_percent": 97, "on_the_dopant_percent": 2.5}, "valence_edge": {"shift_eV": -0.062, "weight_kept_percent": 97, "on_the_dopant_percent": 0.1}, "free_electrons": {"with_the_dopant": {"fermi_level_above_the_conduction_edge_eV": 1.032, "fermi_level_above_the_valence_edge_eV": 2.514, "absorption_edge's_rise_eV": 1.061, "optical_mass_in_electron_masses": 0.346, "unscreened_plasma_energy_eV": 1.34}, "undoped_in_a_uniform_background": {"gap_change_eV": -0.048, "fermi_level_above_the_conduction_edge_eV": 1.051, "absorption_edge's_rise_eV": 1.094, "optical_mass_in_electron_masses": 0.337, "unscreened_plasma_energy_eV": 1.36}, "undoped_with_rigid_bands": {"fermi_level_above_the_conduction_edge_eV": 1.035, "absorption_edge's_rise_eV": 1.126, "optical_mass_in_electron_masses": 0.341, "unscreened_plasma_energy_eV": 1.35}}, "band_at_the_fermi_surface": {"slope_over_the_undoped_band's": 0.98, "at_each_pair_of_k_points": [0.98, 0.98, 0.99, 0.99], "with_only_the_seven_nearest_put_down_to_the_array": 0.97, "with_the_array's_own_slowing": 0.94, "weight_kept_percent": 92, "on_the_dopant_percent": 4.6, "mostly_in_its_shell": "s", "on_the_replaced_atom_when_undoped_percent": 1.4}, "scattering_potential_for_electrons_eV_ang3": 92.0}, "r²SCAN, a meta-GGA": {"k_mesh": "6×6×6, shifted off Γ", "spin": "It was run without spin.", "outcome": "Each dopant gives 1 free electron to the host's conduction band, or 4.5×10²⁰ cm⁻³.", "undoped_gap_eV": 1.208, "gap_change_eV": -0.02, "conduction_edge": {"shift_eV": -0.08, "weight_kept_percent": 98, "on_the_dopant_percent": 2.3}, "valence_edge": {"shift_eV": -0.059, "weight_kept_percent": 97, "on_the_dopant_percent": 0.1}, "free_electrons": {"with_the_dopant": {"fermi_level_above_the_conduction_edge_eV": 0.988, "fermi_level_above_the_valence_edge_eV": 2.175, "absorption_edge's_rise_eV": 1.052, "optical_mass_in_electron_masses": 0.368, "unscreened_plasma_energy_eV": 1.3}, "undoped_in_a_uniform_background": {"gap_change_eV": -0.011, "fermi_level_above_the_conduction_edge_eV": 1.006, "absorption_edge's_rise_eV": 1.08, "optical_mass_in_electron_masses": 0.359, "unscreened_plasma_energy_eV": 1.32}, "undoped_with_rigid_bands": {"fermi_level_above_the_conduction_edge_eV": 1.003, "absorption_edge's_rise_eV": 1.088, "optical_mass_in_electron_masses": 0.359, "unscreened_plasma_energy_eV": 1.32, "states_at_the_fermi_level_per_eV_cm3": 1.9e+21}, "rigid_bands'_change_with_spin_orbit_coupling": {"fermi_level's_depth_eV": 0.006, "optical_mass_percent": 0}}, "band_at_the_fermi_surface": {"slope_over_the_undoped_band's": 0.98, "at_each_pair_of_k_points": [0.96, 0.97, 0.98, 0.98], "with_only_the_seven_nearest_put_down_to_the_array": 0.96, "with_the_array's_own_slowing": 0.94, "weight_kept_percent": 92, "on_the_dopant_percent": 4.1, "mostly_in_its_shell": "s", "on_the_replaced_atom_when_undoped_percent": 1.4}, "scattering_potential_for_electrons_eV_ang3": 68.0}, "TASK, a meta-GGA made for band gaps": {"k_mesh": "6×6×6, shifted off Γ", "spin": "It was run without spin.", "outcome": "Each dopant gives 1 free electron to the host's conduction band, or 4.5×10²⁰ cm⁻³.", "undoped_gap_eV": 1.981, "gap_change_eV": -0.028, "conduction_edge": {"shift_eV": -0.091, "weight_kept_percent": 98, "on_the_dopant_percent": 1.9}, "valence_edge": {"shift_eV": -0.063, "weight_kept_percent": 97, "on_the_dopant_percent": 0.1}, "free_electrons": {"with_the_dopant": {"fermi_level_above_the_conduction_edge_eV": 0.872, "fermi_level_above_the_valence_edge_eV": 2.825, "absorption_edge's_rise_eV": 0.934, "optical_mass_in_electron_masses": 0.402, "unscreened_plasma_energy_eV": 1.24}, "undoped_in_a_uniform_background": {"gap_change_eV": -0.032, "fermi_level_above_the_conduction_edge_eV": 0.888, "absorption_edge's_rise_eV": 0.947, "optical_mass_in_electron_masses": 0.392, "unscreened_plasma_energy_eV": 1.26}, "undoped_with_rigid_bands": {"fermi_level_above_the_conduction_edge_eV": 0.881, "absorption_edge's_rise_eV": 0.97, "optical_mass_in_electron_masses": 0.395, "unscreened_plasma_energy_eV": 1.26}}, "band_at_the_fermi_surface": {"slope_over_the_undoped_band's": 0.98, "at_each_pair_of_k_points": [0.97, 0.98, 0.98, 0.99], "with_only_the_seven_nearest_put_down_to_the_array": 0.98, "with_the_array's_own_slowing": 0.96, "weight_kept_percent": 95, "on_the_dopant_percent": 2.7, "mostly_in_its_shell": "s", "on_the_replaced_atom_when_undoped_percent": 1.6}, "scattering_potential_for_electrons_eV_ang3": 37.0}, "LAK, a meta-GGA made for gaps and bonding": {"k_mesh": "6×6×6, shifted off Γ", "spin": "It was run without spin.", "outcome": "Each dopant gives 1 free electron to the host's conduction band, or 4.5×10²⁰ cm⁻³.", "undoped_gap_eV": 1.41, "gap_change_eV": -0.023, "conduction_edge": {"shift_eV": -0.08, "weight_kept_percent": 97, "on_the_dopant_percent": 2.4}, "valence_edge": {"shift_eV": -0.056, "weight_kept_percent": 97, "on_the_dopant_percent": 0.1}, "free_electrons": {"with_the_dopant": {"fermi_level_above_the_conduction_edge_eV": 0.949, "fermi_level_above_the_valence_edge_eV": 2.335, "absorption_edge's_rise_eV": 1.01, "optical_mass_in_electron_masses": 0.366, "unscreened_plasma_energy_eV": 1.3}, "undoped_in_a_uniform_background": {"gap_change_eV": -0.004, "fermi_level_above_the_conduction_edge_eV": 0.967, "absorption_edge's_rise_eV": 1.048, "optical_mass_in_electron_masses": 0.355, "unscreened_plasma_energy_eV": 1.32}, "undoped_with_rigid_bands": {"fermi_level_above_the_conduction_edge_eV": 0.967, "absorption_edge's_rise_eV": 1.051, "optical_mass_in_electron_masses": 0.355, "unscreened_plasma_energy_eV": 1.33}}, "band_at_the_fermi_surface": {"slope_over_the_undoped_band's": 0.97, "at_each_pair_of_k_points": [0.95, 0.97, 0.97, 0.98], "with_only_the_seven_nearest_put_down_to_the_array": 0.95, "with_the_array's_own_slowing": 0.92, "weight_kept_percent": 90, "on_the_dopant_percent": 4.7, "mostly_in_its_shell": "s", "on_the_replaced_atom_when_undoped_percent": 1.4}, "scattering_potential_for_electrons_eV_ang3": 83.0}}, "run_times": ["PBEsol relaxation of a doped cell in VASP, 6 runs (64 atoms): 599 to 1,293 s each on 8 vCPUs (AMD EPYC, Intel Xeon).", "r²SCAN relaxation of a doped cell in VASP, 2 runs (64 atoms): 2,052 to 8,060 s each on 32 vCPUs (Intel Xeon).", "r²SCAN bands of the doped cell in VASP (64 atoms): 986 s on 32 vCPUs (Intel Xeon).", "r²SCAN stress of the doped cell in VASP (64 atoms): 1,072 s on 32 vCPUs (AMD EPYC).", "r²SCAN stress of the undoped cell in VASP (64 atoms): 1,179 s on 32 vCPUs (AMD EPYC).", "r²SCAN bands of the undoped cell in VASP (64 atoms): 1,039 s on 32 vCPUs (AMD EPYC).", "r²SCAN bands of the undoped cell with carriers in a uniform background in VASP (64 atoms): 624 s on 32 vCPUs (AMD EPYC).", "TASK bands of the doped cell in VASP (64 atoms): 1,077 s on 32 vCPUs (AMD EPYC).", "TASK bands of the undoped cell in VASP (64 atoms): 885 s on 32 vCPUs (AMD EPYC).", "TASK bands of the undoped cell with carriers in a uniform background in VASP (64 atoms): 668 s on 32 vCPUs (AMD EPYC).", "LAK bands of the doped cell in VASP (64 atoms): 1,025 s on 32 vCPUs (Intel Xeon).", "LAK bands of the undoped cell in VASP (64 atoms): 1,099 s on 32 vCPUs (Intel Xeon).", "LAK bands of the undoped cell with carriers in a uniform background in VASP (64 atoms): 639 s on 32 vCPUs (AMD EPYC).", "HSE06 bands of the doped cell in VASP (64 atoms): 7,373 s on 32 vCPUs (AMD EPYC).", "HSE06 bands of the undoped cell in VASP (64 atoms): 8,037 s on 32 vCPUs (AMD EPYC).", "HSE06 bands of the undoped cell with carriers in a uniform background in VASP (64 atoms): 6,717 s on 32 vCPUs (AMD EPYC)."]}